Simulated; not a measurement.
{"formula": "CaLaPdSi3", "space_group": "Fmmm", "property": "electric field gradients and quadrupole couplings", "method": {"name": "r²SCAN", "program": "our DFT code", "known_error": "In our tests on 74 crystals, 83 quadrupole couplings of various elements lay typically 10% from the measured ones, and within 25% four times in five, though small ones can be far off."}, "notes": ["The gradients are for atoms at rest. Vzz is the tensor's principal value of largest size. A coupling is the size of eQVzz/h, for the isotope's tabulated quadrupole moment Q (Stone, IAEA, INDC(NDS)-0833, 2021). A site's number counts its element's sites in the structure's order.", "The gradient at Pd is what is left of large parts that cancel. In our repeats of gradients over 0.3 × 10²¹ V/m² that passed our other checks, our DFT code's and VASP's sizes differed by over a quarter at 3 of 36 sites of Pd and 12 of 55 of Pt."], "caution": "Some of these results are doubtful; see the notes after them.", "structure": {"cell": {"a": 8.304, "b": 8.713, "c": 14.234}, "sites": [["Ca", "8f", 0.25, 0.25, 0.25], ["La", "8h", 0, 0.2529, 0], ["Pd", "8i", 0, 0, 0.1659], ["Si", "8i", 0, 0, 0.3332], ["Si", "16n", 0.247, 0, 0.4162]], "relaxed_in": "r²SCAN", "starting_structure": "a guess, made by putting other elements into another crystal's structure, and relaxing or resizing it with learned potentials"}, "values": {"sites": {"Ca": {"Vzz_1e21_V_per_m2": -0.84, "asymmetry": 0.15, "isotope": "43Ca", "quadrupole_coupling_size_MHz": 0.824, "highest_NQR_line_MHz": 0.176}, "La": {"Vzz_1e21_V_per_m2": 2.84, "asymmetry": 0.74, "Vzz_axis": "along c", "isotope": "139La", "quadrupole_coupling_size_MHz": 14.2, "highest_NQR_line_MHz": 2.86}, "Pd": {"Vzz_1e21_V_per_m2": 15.8, "asymmetry": 0.09, "isotope": "105Pd", "quadrupole_coupling_size_MHz": 253, "highest_NQR_line_MHz": 75.8}, "Si1": {"Vzz_1e21_V_per_m2": -2.14, "asymmetry": 0.94}, "Si2": {"Vzz_1e21_V_per_m2": 2.13, "asymmetry": 0.79}}}, "ground_state": {"method": "r²SCAN", "program": "our DFT code", "energy_above_hull_meV_per_atom": 0, "magnetic_order": "none"}, "notes_on_the_results": {"notes": ["At Ca, Pd, Si1 and Si2, a coarser mesh of k-points may change the gradient by up to a quarter, or by 0.04 × 10²¹ V/m² where it is small.", "Where the asymmetry is near 1, Vzz's sign and axis say little."]}, "run_times": {"this_property": ["Our DFT code, r²SCAN single point with electric field gradients, 2 runs (12 atoms): 10 s (360 k-points) and 17 s (864 k-points) on 16 vCPUs (AMD EPYC)."]}}